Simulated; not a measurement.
{"material": "amorphous Ba₀.₆In₀.₄O₁.₂ on 4H-SiC", "family": "amorphous insulators on GaN and silicon carbide", "design": {"channel": "4H-SiC", "host": "Ba", "guest": "In", "share": 0.4, "nitrogen": 0}, "what": "band alignment of amorphous Ba₀.₆In₀.₄O₁.₂ on 4H-SiC(0001)", "method": "The line-up is the mean of 10 stacks in r²SCAN, and the insulator's edges are the median of 6 vibrating cells in dielectric-dependent PBE0. All were quenched with the learned potential PET-MAD. The channel's edges are HSE06's, with spin–orbit coupling. The code is our DFT code, but for the channel's lattice and spin–orbit shift and the permittivity, which are VASP's. The interfaces are abrupt, with no interlayer. A stack has a gap if r²SCAN gives it over 0.3 eV at its one k-point. The others are averaged in, and the barriers are unsound if they are the majority. The optical permittivity is from r²SCAN in VASP.", "check_against_measurements": {"summary": "Barriers for holes were compared with 18 photoemission values from three groups, mostly of simple oxides on GaN. A change of insulator within one group's values was 0.63 eV off, against 1.03 eV for predicting no change, but among the metal oxides alone it was hardly better than predicting no change. Barriers for electrons failed the same check (1.6 eV off, no better than no change), and oxynitrides, the interface's own dipole and the other properties are unchecked.", "properties": {"barrier for holes": {"bar": "missed, with an error in a change of 0.63 eV, where 0.5 was allowed and predicting no change gives 1.03", "least_change_taken_as_resolved": "0.65 eV"}}, "failed": {"barrier for electrons": "an error in a change of 1.63 eV, against a bar of 0.50 and 1.60 for predicting no change"}}, "known_limit": "Against 12 measured cases on GaN and SiC, ten of this method's conduction edges were within about 0.8 eV, as often high as low. MgO's was about 3 eV too low, and that of an oxide of Al and Ti 1.5 eV too high. So a change in the barrier for electrons between insulators was no better than predicting none.", "caveats": ["By our own rule, a cell is partly crystallised if its cations' strongest Bragg peak is over half a perfect crystal's. Glassy ones have 0.15 to 0.4 of it, and some lie between.", "The hybrid's gaps of these glasses can miss those of real films by about 2 eV either way. Silica's is 9.9 eV against a measured 8.9 (Afanas'ev and Stesmans, 2000), and MgO's barriers on GaN are 2.3 eV for holes and 0.1 for electrons, against a measured 1.2 and 2.8 (Supardan and colleagues, 2019)."], "percent_of_stacks_with_a_gap": 70.0, "channel_gap_ev": 3.137, "values": {"electron_barrier_ev": -1.255, "hole_barrier_ev": 1.826, "insulator_gap_ev": 3.709, "density_g_cm3": 5.641, "optical_permittivity": 3.708}, "standard_errors_of_sampling": {"electron_barrier_ev": 0.156, "hole_barrier_ev": 0.151, "insulator_gap_ev": 0.103, "density_g_cm3": 0.04, "optical_permittivity": 0.019}, "partly_crystallised_but_counted_with_the_rest": {"stacks": "0 of 10", "cells_of_the_glass": "0 of 6"}, "definitions": "The barrier for holes is the channel's valence edge less the insulator's, and that for electrons is the insulator's conduction edge less the channel's. By our own rule, the glass's valence edge passes over one filled level for every 20 anions, which in oxides usually puts it 0.2 to 0.7 eV under the highest, and with nitrogen can put it further. Its conduction edge passes over up to as many empty levels that are spread over fewer than ten atoms.", "run_times": ["r²SCAN and HSE06 on the channel's crystal in our DFT code (8 atoms): 8 s on 16 vCPUs (Intel Xeon).", "melt, quench and vibrations of the glass with PET-MAD, 6 runs (99 atoms): 694 to 1,998 s each on 4 vCPUs (AMD EPYC, Intel Xeon).", "r²SCAN relaxation of the glass in our DFT code, 6 runs (99 atoms): 405 to 1,136 s each on 16 vCPUs (Intel Xeon).", "levels of the glass in our DFT code, once with HSE06 and twice with dielectric-dependent PBE0, 6 runs (99 atoms): 442 to 890 s each on 16 vCPUs (Intel Xeon).", "melt and quench of the insulator on the channel with PET-MAD, 10 runs (268 atoms): 1,232 to 2,537 s each on 16 vCPUs (AMD EPYC).", "r²SCAN relaxation of the stack in our DFT code, 10 runs (364 atoms): 293 to 583 s each on 16 vCPUs (Intel Xeon)."]}